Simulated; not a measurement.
{"formula": "CaMnCmTiO6", "space_group": "Pc", "property": "magnetic ordering temperature, exchange couplings and magnons", "method": {"name": "r²SCAN+U (U = 1.7 eV on Mn and 1.4 eV on Ti) fit to collinear orders' energies, with a classical Monte Carlo", "program": "The DFT code and UppASD 6.0.2", "known_error": "On oxides and fluorides with a U it was mostly too low, and came within a quarter of the measured ordering temperature for 7 of 9 in our first test but only 1 of 11 in a second, where it gave 0.1 to 2 times the measured one, and it was far too high for a ferromagnetic iodide."}, "notes": ["The couplings are from the energies of collinear orders, with the relaxed crystal held. 24 runs were made, in cells of up to 40 atoms. The k-meshes have 45 to 90 points.", "The Curie–Weiss temperature is much rougher than an ordering temperature, and can have the wrong sign where couplings compete.", "With a U the couplings and magnons may still be too strong. Classical spins order too low, which can hide that in the temperature.", "The remaining notes are on the crystal's structure and ground state.", "Nearly all the compounds of Cm from which the hull is built are copies of like elements' compounds, so a missing competing phase is likelier than usual.", "In our tests on oxides, the gap in r²SCAN with a U missed measured ones by 0.5 eV on average, and was about as often too wide as too narrow.", "r²SCAN+U can choose the wrong magnetic order, or give one to a crystal that really has none."], "caution": "The crystal's structure or ground state is in some doubt; see the notes after the results.", "structure": {"cell": {"a": 5.443, "b": 5.638, "c": 9.244, "beta": 125.62}, "sites": [["Ca", "2a", 0, 0.1991, 0], ["Mn", "2a", 0.2626, 0.2451, 0.7508], ["Cm", "2a", 0.5229, 0.3086, 0.5005], ["Ti", "2a", 0.7608, 0.2429, 0.2494], ["O", "2a", 0.1037, 0.2229, 0.5059], ["O", "2a", 0.4198, 0.2719, 0.9949], ["O", "2a", 0.517, 0.0584, 0.2968], ["O", "2a", 0.6039, 0.4629, 0.7956], ["O", "2a", 0.9101, 0.0425, 0.7056], ["O", "2a", 0.9985, 0.4445, 0.2053]], "relaxed_in": "r²SCAN+U (U = 1.7 eV on Mn and 1.4 eV on Ti)", "starting_structure": "a guess, made by putting other elements into another crystal's structure, with its cell estimated from like compounds, by learned potentials and a fit to DFT's volumes"}, "values": {"curie_temperature_K": null}, "ground_state": {"method": "r²SCAN+U", "program": "dft", "energy_above_hull_meV_per_atom": 26, "magnetic_order": "ferrimagnetic"}, "notes_on_the_results": {"notes": ["Because of the f moments of Cm, none of the figures below is given as a value.", "They are fitted to E = −Σ J e·e over pairs of unit vectors, so a positive J favours parallel spins. There are 16 couplings, out to 5.8 Å, which take in those of longer bonds. Of the couplings, 11 are too small to tell from none, and taken as none. The fit misses the energies by 0.34 meV per spin, where those energies span 20 meV per spin. With only 7 of the couplings it misses by 0.39, so the others may be standing in for something else, and the results are rough. The spins are Mn 4.0 and Cm 7.0 μB, by the orders' net moments. Spin–orbit coupling is left out, and the functional describes the f moments of Cm badly, so what follows may be far from the truth.", "The chief couplings in meV, each with the first atom's number of such neighbours and how their spins lie: Mn–Cm −8.7 (1 at 3.14 Å, opposed), −5.3 (1 at 3.29 Å, opposed), −2.5 (1 at 3.36 Å, opposed), −3.0 (1 at 3.64 Å, opposed); Cm–Cm −0.37 (2 at 5.81 Å, parallel).", "All of one atom's couplings add up to: Mn +19.4, Cm +18.7 meV. In such a sum each counts as positive where it favours this order. In the model, parallel spins lie 19 meV per spin above this order, with the structure held.", "In the model this order is stable against every small turn, so no spiral, canting or other order lies lower.", "In a classical Monte Carlo (UppASD) it orders at 40 K, against 74 K in mean field. The Curie–Weiss temperature is −67 K for these classical spins. In a ferrimagnet the Curie–Weiss temperature describes only the susceptibility far above the transition, and says little about the transition itself.", "Magnons, by UppASD's linear spin-wave theory without anisotropy: their band is 9.7 meV wide, and the stiffness D of ħω = Dq² is 38 meV Å², the geometric mean of three principal values that run from 28 to 47. That is an exchange stiffness A of 0.39 pJ/m.", "With the same couplings, quantum spins that all had one S would have mean-field and Curie–Weiss temperatures (S + 1)/S times as large as these classical ones. But the model's moments differ in size, and if the real spins do too, no such factor holds.", "The remaining notes are on the crystal's structure and ground state.", "In rougher runs, whose k-points may differ, another magnetic order lies only 3.4 meV per Mn or Cm atom above the one that is given, and has a gap in r²SCAN+U that is about 0.8 eV wider."]}, "run_times": {"this_property": ["r²SCAN+U single point, 24 runs (spin-polarised): from 33 s (20 atoms, 90 k-points) to 3.5 min (40 atoms, 45 k-points) on 16 vCPUs, summing to 49 min.", "UppASD, classical Heisenberg Monte Carlo temperature scan with the model's ground state and spin waves (4 spins and 10 couplings per cell, supercells of some thousands of spins): 39 s on 16 vCPUs (AMD EPYC).", "Together these used 13 vCPU-hours."]}}